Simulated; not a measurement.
{"formula": "CuTiPSe5", "space_group": "P-1", "property": "self-trapping of a carrier as a small polaron", "of": {"carrier": "electron"}, "method": {"name": "r²SCAN+rVV10 supercell at one k-point, searched from several distortions in PBEsol, with the carrier's self-interaction avoided by taking its energy from an orbital of the distorted, neutral cell and its forces from a run with a twentieth of it, and corrected for the cell's size", "program": "VASP 6.6.1, with our DFT code for the permittivities, and pydefect 0.10.1 for the correction", "known_error": "In 34 cases in oxides and halides, of which only three were free holes, it agreed with measurement on whether a carrier traps itself."}, "notes": ["A starting distortion around a single atom was calculated for Ti, and for no other element.", "The remaining notes are on the crystal's structure and ground state.", "r²SCAN+rVV10 puts Cu's and Ag's filled d levels too high, so such a compound's gap is typically 0.6 to 1.1 eV too narrow, and can close."], "values": {"trapping_energy_eV": 0.0}, "structure": {"cell": {"a": 7.29, "b": 7.202, "c": 15.276, "alpha": 78.32, "beta": 89.96, "gamma": 76.75}, "sites": [["Cu", "2i", 0.0355, 0.3471, 0.3714], ["Cu", "2i", 0.447, 0.732, 0.8628], ["Ti", "2i", 0.2256, 0.4997, 0.4998], ["Ti", "2i", 0.2727, 0.5028, 0.9999], ["P", "2i", 0.0649, 0.2148, 0.1554], ["P", "2i", 0.4636, 0.6578, 0.6478], ["Se", "2i", 0.0088, 0.4596, 0.8848], ["Se", "2i", 0.0616, 0.2289, 0.529], ["Se", "2i", 0.0925, 0.0806, 0.2943], ["Se", "2i", 0.1534, 0.8667, 0.9257], ["Se", "2i", 0.2516, 0.5549, 0.3283], ["Se", "2i", 0.275, 0.4438, 0.6717], ["Se", "2i", 0.3191, 0.1395, 0.0716], ["Se", "2i", 0.4122, 0.8996, 0.7113], ["Se", "2i", 0.4393, 0.7597, 0.4997], ["Se", "2i", 0.4754, 0.612, 0.1003]], "relaxed_in": "r²SCAN+rVV10", "starting_structure": "a guess, made by putting other elements into another crystal's structure, and relaxing or resizing it with learned potentials"}, "ground_state": {"method": "r²SCAN+rVV10", "program": "our DFT code", "energy_above_hull_meV_per_atom": 0, "magnetic_order": "none"}, "notes_on_the_results": {"notes": ["The supercell has 96 atoms, and its images lie 11.4 Å apart. In that cell, at one mean-value k-point, away from Γ, VASP relaxed three starting distortions with PBEsol, and then with r²SCAN+rVV10 the lowest that stayed localised. In r²SCAN+rVV10, at that k-point, the undistorted cell's lowest empty orbital is 87% on Ti and 11% on Se, counting only what lies within spheres about the atoms, which would miss much of it if it is s-like. The electron's level is the energy of the lowest empty orbital of the distorted, neutral cell.", "A localised electron is only metastable, and costs 0.04 eV more than a free one at the conduction-band bottom. So the trapping energy is given as 0, though that cost is within this method's error. Its level lies 0.11 eV below that edge, and the distortion costs 0.15 eV.", "The carrier is shared by two Ti, which close from 3.31 to 3.16 Å and hold 38% of its orbital each.", "These energies already include pydefect's correction for the cell's small size, mostly for the ions' polarisation beyond it. It lowers the electron's energy by 0.05 eV and deepens its level by 0.09 eV, but those parts depend on the supercell, and only the totals belong to the crystal. The correction uses a high-frequency permittivity of 6.2 to 10.7 by axis, and a static permittivity of 6.7 to 19.0 by axis, from our DFT code's perturbation theory with r²SCAN. That functional gives this crystal a direct gap of only 0.40 eV, so the permittivity is a rough one, from a coarse k-mesh that avoids the points of high symmetry."]}, "run_times": {"this_property": ["Our DFT code, r²SCAN single point, 2 runs (32 atoms): 12 s (16 k-points) and 31 s (60 k-points) on 16 vCPUs (AMD EPYC).", "Our DFT code, r²SCAN single point with band energies, 2 runs (32 atoms, 36 k-points): 33 s (bands at 29 k-points) and 87 s (bands at 134 k-points) on 16 vCPUs (AMD EPYC).", "Our DFT code, r²SCAN DFPT permittivity and Born charges with their ground state (32 atoms, 12 k-points): 32 min on 16 vCPUs (AMD EPYC).", "Our DFT code, r²SCAN DFPT Γ-point phonons with their ground state (32 atoms, 12 k-points): 2.6 min on 16 vCPUs (AMD EPYC).", "pydefect, finite-size charge corrections, 4 runs: 3 to 4 s each on 4 vCPUs (Intel Xeon), summing to 14 s."]}}